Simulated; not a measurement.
{"formula": "Y2Ru2O7", "space_group": "Fd-3m", "property": "infrared spectrum", "method": {"name": "PBEsol+U (U = 3.5 eV on Ru), from the harmonic vibrations at Γ and the Born charges", "program": "dft", "known_error": "In our tests of r²SCAN on 200 measured infrared and Raman lines of 41 crystals, half of the frequencies were within 1.6% and nine in ten within 7%, soft ones worst, but no intensity was compared with a measurement; none of those tests was in PBEsol+U."}, "notes": ["By symmetry, the optical modes are A1g + Eg + 4T2g, seen in Raman spectra alone; 7T1u, seen in infrared spectra alone; and 3A2u + 3Eu + 2T1g + 4T2u, seen in neither.", "The magnetic order has less symmetry than the atoms, and the modes are averaged over its domains, so any splitting that it causes is left out.", "The lines are at their harmonic, transverse frequencies. Stability away from Γ wasn't calculated. Only some are described one by one, mostly the strongest. Intensities are areas, averaged over directions and for a mole of the formula as it's written. A relative one has the largest as 100, and is null where symmetry forbids the line. Only the main shares of the kinetic energy are given. A line with no motion named may still stretch bonds.", "The remaining notes are on the crystal's structure and ground state.", "r²SCAN can choose the wrong magnetic order, or give one to a crystal that really has none."], "caution": "The crystal's structure or ground state is in some doubt; see the notes after the results.", "structure": {"origin_choice": 2, "cell": {"a": 10.149}, "sites": [["Y", "16c", 0, 0, 0], ["Ru", "16d", 0.5, 0.5, 0.5], ["O", "8a", 0.125, 0.125, 0.125], ["O", "48f", 0.4138, 0.125, 0.125]], "relaxed_in": "r²SCAN", "starting_structure": "a calculated one from the Materials Project"}, "values": {"infrared_active_lines": 7, "strongest_line_cm-1": null}, "ground_state": {"method": "r²SCAN", "program": "dft", "energy_above_hull_meV_per_atom": 0, "magnetic_order": "antiferromagnetic", "kind_of_order_is_decided_in_this_method": false}, "notes_on_the_results": {"notes": ["Perturbation theory here doesn't take r²SCAN with spin, so the crystal was relaxed again in PBEsol+U, with a U of 3.5 eV on Ru. These results are for that crystal, and the structure that is given is the one from which it began. The new cell is 1.2% smaller, and its gap on the k-mesh is 1.25 eV. In r²SCAN the gap is only 0.13 eV, under the 0.3 eV that we ask of an infrared spectrum. So the spectrum's numbers are only as calculated, and none but the number of lines counts as a value.", "The Born charges, as means over directions and each element's atoms, are 3.94 for Y, 4.77 for Ru and −2.49 for O. A flat surface's strongest phonon polariton, at which the permittivity is −1, lies at 678 cm⁻¹.", "The remaining notes are on the crystal's structure and ground state.", "The magnetic order is undecided, since the states that were compared may fill their orbitals differently.", "In its magnetic order, a distortion shifts atoms by up to 0.02 Å, which is averaged out in the structure that is given.", "Without a U, the gap in r²SCAN of a compound with moments on an open d shell can be several times too narrow.", "The ground state leaves out spin–orbit coupling, which is strong on Ru, and can change or remove the moments, and with them the order and any gap."]}, "run_times": {"this_property": ["PBEsol+U single point, 2 runs (44 atoms, 36 k-points, spin-polarised): 56 to 68 s each on 4 vCPUs (AMD EPYC).", "PBEsol+U single point (44 atoms, 72 k-points, spin-polarised): 1.9 min on 16 vCPUs (AMD EPYC).", "PBEsol+U search for the lowest filling of the orbitals (44 atoms, 4 k-points, spin-polarised, light settings): 68 s on 4 vCPUs (AMD EPYC).", "PBEsol+U relaxation (44 atoms, 36 k-points, spin-polarised, 6 steps): 2.2 min on 16 vCPUs (AMD EPYC).", "PBEsol+U single point with band energies, 2 runs (44 atoms, 72 k-points, spin-polarised): 36 s (bands at 6 k-points) and 2.5 min (bands at 29 k-points) on 16 vCPUs.", "PBEsol+U DFPT Γ-point phonons, permittivity and Born charges with their ground state (44 atoms, 75 k-points, 144-point k-mesh for the field's response in a reduced basis, spin-polarised): 94 min on 32 vCPUs (Intel Xeon).", "Together these used 52 vCPU-hours."]}}